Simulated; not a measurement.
{"formula": "Mg14FeSn", "space_group": "Amm2", "property": "electric field gradients and quadrupole couplings", "method": {"name": "r²SCAN", "program": "dft", "known_error": "In our tests on 74 crystals, none a known magnet or with a U, 83 quadrupole couplings lay typically 10% from the measured ones, but small ones can be far off, and in four salts with nearly degenerate d orbitals Fe's Mössbauer splittings were mostly 1.6 to 3 times too large."}, "notes": ["Spin–orbit coupling is left out, which can move the gradients at and beside Sn. In our tests it moved some heavy elements' by next to nothing, and Bi's in Bi₂Se₃ by over half.", "The gradients are those of the magnetic state, whose order, uneven filling of the orbitals or slight distortion can give a site a gradient or an asymmetry that the structure's symmetry forbids. An NQR line leaves out the hyperfine field of that order, which would split it.", "The remaining notes are on the crystal's structure and ground state.", "r²SCAN puts the magnetic metals Cr, Fe and Co too low in energy beside many of their compounds, so one that has been made can seem unstable, most of all where that element is among its competing phases.", "r²SCAN can give a metal moments that are too large, or that the real one lacks, and can choose the wrong order."], "caution": "Some of these results are doubtful; see the notes after them.", "structure": {"cell": {"a": 10.142, "b": 6.311, "c": 10.823}, "sites": [["Mg", "2a", 0, 0, 0], ["Mg", "2a", 0, 0, 0.4996], ["Mg", "4c", 0.2475, 0, 0.6701], ["Mg", "4c", 0.2547, 0, 0.1655], ["Mg", "4d", 0, 0.2484, 0.2519], ["Mg", "4e", 0.5, 0.25, 0.746], ["Mg", "8f", 0.2608, 0.2434, 0.9205], ["Fe", "2b", 0.5, 0, 0.9938], ["Sn", "2b", 0.5, 0, 0.5008]], "relaxed_in": "r²SCAN", "starting_structure": "a calculated one from the Alexandria database"}, "values": {"sites": null}, "ground_state": {"method": "r²SCAN", "program": "dft", "energy_above_hull_meV_per_atom": 100, "magnetic_order": "antiferromagnetic"}, "notes_on_the_results": {"notes": ["The gradients are for atoms at rest. Vzz is the tensor's principal value of largest size, in 10²¹ V/m², and η its asymmetry. C_Q is the size of eQVzz/h, for ²⁵Mg, which has spin 5/2 and Q = +199 mb (Stone, IAEA, INDC(NDS)-0833, 2021). A site's number counts its element's sites in the structure's order. None is given as a value, since a gradient at Mg didn't settle.", "The gradient at Mg1 didn't settle, since its Vzz of about −0.13 changes by 0.05 on a coarser mesh of k-points.", "At Mg2, Vzz = −0.046 along c and η = 0.24, so ²⁵Mg has C_Q = 0.220 MHz and its highest NQR line at 0.065 MHz. A coarser mesh of k-points changes it by 63%.", "At Mg3, Vzz = +0.33 towards a neighbouring Sn and η = 0.44, so ²⁵Mg has C_Q = 1.58 MHz and its highest NQR line at 0.459 MHz. A coarser mesh of k-points changes it by 9%.", "At Mg4, Vzz = −0.125 at 48° to its shortest bond (to Mg) and η = 0.14, so ²⁵Mg has C_Q = 0.602 MHz and its highest NQR line at 0.180 MHz. A coarser mesh of k-points changes it by 24%.", "At Mg5, Vzz = −0.140 at 67° to its shortest bond (to Mg) and η = 0.58, so ²⁵Mg has C_Q = 0.672 MHz and its highest NQR line at 0.191 MHz. A coarser mesh of k-points changes it by 22%.", "At Mg6, Vzz = +0.59 at 65° to its shortest bond (to Mg) and η = 0.71, so ²⁵Mg has C_Q = 2.83 MHz and its highest NQR line at 0.786 MHz.", "At Mg7, Vzz = −0.44 at 21° to its shortest bond (to Fe) and η = 0.65, so ²⁵Mg has C_Q = 2.11 MHz and its highest NQR line at 0.592 MHz.", "Vzz at other sites: Fe −5.44, Sn −1.71.", "At another element's site that isn't called unsure, a coarser mesh of k-points may change the gradient by up to a quarter, or by 0.04 × 10²¹ V/m² where it is small."]}, "run_times": {"this_property": ["r²SCAN single point with electric field gradients, 2 runs (32 atoms, spin-polarised): 1.8 min (96 k-points) and 1.8 min (192 k-points) on 16 vCPUs."]}}